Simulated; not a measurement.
{"formula": "Ca2PdF6", "space_group": "Cmce", "property": "band gap", "method": {"name": "HSE06, without phonons or spin–orbit coupling, but for the values that name the coupling", "program": "dft", "known_error": "We have no test on such crystals, and in our tests on nine compounds of Pd, Pt or Ir without moments, none an oxide, fluoride or chloride, HSE06 missed the measured gap by 0.3 eV on average, either way."}, "notes": ["If this gap lies between the filled and the empty d levels of Pd, excitations within that shell can absorb light far below it.", "HSE06's band edges were sought on its k-mesh, at points where the ground state's bands lie at or near their edges, and where its own levels pointed to a narrower gap. So a place that symmetry doesn't fix is usually taken from those bands, and is only rough.", "Coordinates of k are in the reciprocal axes of the conventional cell."], "values": {"band_gap_eV": 3.78, "gap_type": "indirect", "valence_top_at": "zone-boundary point k = (1, 0, 0)", "conduction_bottom_at": "near k = (0, 0.52, 0.08)", "least_direct_gap_eV": 3.83, "least_direct_gap_at": "near k = (1, 0.33, 0)", "band_gap_with_spin_orbit_eV": 3.74}, "structure": {"cell": {"a": 16.101, "b": 5.49, "c": 5.481}, "sites": [["Ca", "8d", 0.3332, 0, 0], ["Pd", "4a", 0, 0, 0], ["F", "8e", 0.25, 0.2357, 0.25], ["F", "16g", 0.0902, 0.1743, 0.8245]], "relaxed_in": "r²SCAN", "starting_structure": "a guess, made by putting other elements into another crystal's structure, and relaxing or resizing it with learned potentials"}, "ground_state": {"method": "r²SCAN", "program": "dft", "energy_above_hull_meV_per_atom": 10, "band_gap_eV": 1.84, "magnetic_order": "none"}, "notes_on_the_results": {"notes": ["The gap with spin–orbit coupling is HSE06's, less the 0.04 eV that the coupling takes from the gap in r²SCAN on this structure."]}, "run_times": {"this_property": ["HSE06 single point with band energies (18 atoms, 36 k-points, bands at 6 k-points): 30 s on 16 vCPUs (AMD EPYC).", "r²SCAN+SOC single point with band energies (18 atoms, 36 k-points, with a search for the band edges over many further k-points): 20 s on 16 vCPUs (AMD EPYC).", "Together these used 13 vCPU-minutes.", "Of these, the runs added for a study of the band edges with spin–orbit coupling (methods run: r²SCAN+SOC) used 5.3 vCPU-minutes.", "A calculation may also rest on runs that weren't added for it."]}}